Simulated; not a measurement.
{"formula": "Pt3Te8", "space_group": "R-3", "property": "band gap", "method": {"name": "HSE06, without phonons or spin–orbit coupling", "program": "dft", "known_error": "In our tests HSE06 closed several narrow gaps, of up to 0.3 eV, and an optical one of 0.75 eV. A zero can also be false where the real crystal has a lower symmetry."}, "notes": ["The calculation keeps the crystal's symmetry, so it could miss a gap that needs orbitals or charges to order, or atoms to pair."], "values": {"band_gap_eV": 0.0, "band_gap_with_spin_orbit_eV": null}, "structure": {"cell": {"a": 9.381, "c": 10.864}, "sites": [["Pt", "9d", 0.5, 0, 0.5], ["Te", "6c", 0, 0, 0.1382], ["Te", "18f", 0.0042, 0.2466, 0.6091]], "relaxed_in": "r²SCAN+rVV10", "starting_structure": "a calculated one from the Alexandria database"}, "ground_state": {"method": "r²SCAN+rVV10", "program": "dft", "energy_above_hull_meV_per_atom": 84, "band_gap_eV": 0.0, "band_gap_with_spin_orbit_eV": 0.0, "magnetic_order": "none"}, "notes_on_the_results": {"notes": ["HSE06 with spin–orbit coupling wasn't run, since so plain a metal would have no gap with it either."]}, "run_times": {"this_property": ["HSE06 single point with band energies (11 atoms, 54 k-points, bands at 9 k-points): 3.4 min on 16 vCPUs (AMD EPYC).", "HSE06 single point (11 atoms, 54 k-points): 32 s on 16 vCPUs (AMD EPYC).", "Together these used 63 vCPU-minutes."]}}